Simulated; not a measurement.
{"formula": "Ba3ThSe7", "space_group": "Imm2", "property": "phonon spectrum", "method": {"name": "harmonic phonons by finite displacements in r²SCAN+rVV10", "program": "The DFT code for the forces and phonopy 4.13 for the interpolation, with our own scripts for the force constants and sums", "known_error": "In our tests of r²SCAN on insulators without moments, the highest optical frequency at Γ, without any longitudinal shift, was typically 1.3% from the measured one (91 crystals) and the entropy at 298 K 1.2% (62), with nine in ten within about 6 and 4%, but one soft polar mode was 30% too low."}, "notes": ["The force constants are from frozen waves at 5 distinct wavevectors, on a superlattice that is at least 11 Å across.", "The LO–TO splitting is from Born charges and ε∞ found by perturbation theory with r²SCAN.", "The optical frequencies at Γ are without the shift of the longitudinal modes.", "The sums over the modes are given whether or not the crystal survives to each temperature, and leave out anharmonicity and thermal expansion.", "An instability between the calculated wavevectors could be missed, as could a weak one to a uniform strain.", "The Debye temperature is that of a Debye spectrum with the same mean frequency, and can lie far from the usual one, which rests on the sound waves.", "The dispersion's lines are in the reciprocal axes of the conventional cell, and run from Γ up to the wave that doubles the primitive cell. A point with * is interpolated, which is least sure for the lowest branches, and can make a real mode imaginary. At ζ = 0 the longitudinal modes have their shift for that direction.", "Wavevectors q are in the reciprocal axes of the conventional cell. After ≡ comes the shortest equivalent one.", "The vibrations are calculated without spin–orbit coupling, which can shift them with such heavy atoms.", "The remaining notes are on the crystal's structure and ground state.", "The gap in r²SCAN+rVV10 is typically 20 to 30% too narrow, by our tests."], "values": {"has_imaginary_modes": false, "highest_frequency_cm-1": 279, "optical_frequencies_at_gamma_cm-1": [53, 54, 60, 64, 66, 67, 71, 82, 86, 87, 97, 104, 107, 112, 114, 121, 121, 122, 123, 124, 127, 129, 132, 135, 136, 150, 165, 166, 273, 273], "highest_longitudinal_frequency_at_gamma_cm-1": 275, "frequencies_at_zone_boundary_cm-1": {"q = (0, 0, 1) ≡ (0, 1, 0)": [33, 41, 42, 44, 48, 52, 63, 64, 66, 79, 80, 90, 96, 102, 102, 105, 111, 117, 117, 122, 122, 125, 125, 129, 131, 132, 136, 138, 157, 166, 177, 272, 273], "q = (0, 1/2, 1/2)": [34, 38, 40, 45, 55, 63, 65, 68, 68, 69, 75, 81, 90, 92, 100, 109, 112, 113, 119, 119, 122, 122, 126, 126, 132, 135, 137, 146, 166, 167, 177, 273, 274], "q = (1/2, 0, 1/2)": [41, 43, 52, 61, 63, 64, 68, 72, 76, 88, 90, 90, 96, 99, 102, 110, 110, 112, 116, 119, 124, 127, 127, 128, 129, 134, 140, 149, 151, 158, 194, 273, 279], "q = (1/2, 1/2, 0)": [45, 48, 48, 58, 66, 71, 75, 75, 79, 84, 89, 91, 94, 98, 100, 108, 110, 112, 113, 114, 122, 123, 126, 130, 132, 134, 137, 150, 153, 161, 196, 273, 279]}, "dispersion_cm-1": {"(ζ, 0, 0)": {"ζ = 0": [0, 0, 0, 53, 54, 60, 65, 66, 67, 71, 82, 86, 87, 97, 104, 107, 112, 114, 121, 122, 123, 123, 127, 129, 132, 132, 135, 146, 150, 165, 195, 273, 273], "ζ = 1/2*": [42, 43, 51, 62, 67, 67, 73, 76, 79, 84, 89, 92, 95, 97, 102, 103, 109, 115, 116, 118, 122, 123, 126, 129, 131, 133, 136, 150, 152, 160, 195, 273, 279], "ζ = 1": [33, 41, 42, 44, 48, 52, 63, 64, 66, 79, 80, 90, 96, 102, 102, 105, 111, 117, 117, 122, 122, 125, 125, 129, 131, 132, 136, 138, 157, 166, 177, 272, 273]}, "(0, ζ, 0)": {"ζ = 0": [0, 0, 0, 54, 55, 60, 64, 66, 69, 71, 82, 86, 87, 98, 107, 109, 112, 114, 121, 122, 122, 123, 124, 127, 132, 135, 135, 136, 165, 166, 191, 273, 273], "ζ = 1/2*": [21, 25, 43, 46, 57, 58, 64, 64, 67, 71, 75, 92, 92, 98, 104, 108, 111, 115, 117, 119, 122, 124, 125, 128, 131, 133, 136, 138, 162, 166, 185, 273, 273], "ζ = 1": [33, 41, 42, 44, 48, 52, 63, 64, 66, 79, 80, 90, 96, 102, 102, 105, 111, 117, 117, 122, 122, 125, 125, 129, 131, 132, 136, 138, 157, 166, 177, 272, 273]}, "(0, 0, ζ)": {"ζ = 0": [0, 0, 0, 53, 54, 60, 64, 67, 67, 71, 82, 87, 87, 97, 104, 107, 112, 114, 121, 121, 122, 124, 126, 129, 130, 132, 136, 150, 159, 166, 176, 273, 275], "ζ = 1/2*": [29, 33, 48, 49, 51, 55, 62, 64, 66, 74, 79, 83, 91, 94, 104, 106, 112, 113, 119, 119, 121, 122, 126, 130, 132, 135, 135, 155, 158, 166, 175, 272, 275], "ζ = 1": [33, 41, 42, 44, 48, 52, 63, 64, 66, 79, 80, 90, 96, 102, 102, 105, 111, 117, 117, 122, 122, 125, 125, 129, 131, 132, 136, 138, 157, 166, 177, 272, 273]}}, "density_of_states": {"bin_width_cm-1": 20, "percent_of_modes": [0, 3, 10, 16, 13, 19, 20, 6, 3, 3, 0, 0, 0, 6]}, "mean_frequency_cm-1": 113, "mean_frequency_by_element_cm-1": {"Ba": 87, "Th": 100, "Se": 126}, "debye_temperature_of_the_mean_frequency_K": 216, "widest_gap_cm-1": 76, "branch_groups": [{"branches": 31, "range_cm-1": [0, 196], "kinetic_energy_percent": {"Se": 61, "Ba": 29}}, {"branches": 2, "range_cm-1": [272, 279], "kinetic_energy_percent": {"Se": 100}}], "zero_point_energy_meV_per_atom": 21.0, "vibrational_free_energy_meV_per_atom": {"50 K": 20, "100 K": 13, "200 K": -15, "298 K": -54, "600 K": -220, "1000 K": -499}, "vibrational_entropy_J_per_K_mol_atoms": {"50 K": 7.3, "100 K": 18.6, "200 K": 33.8, "298 K": 43.3, "600 K": 60.5, "1000 K": 73.2}, "isochoric_heat_capacity_J_per_K_mol_atoms": {"50 K": 12.3, "100 K": 19.8, "200 K": 23.4, "298 K": 24.2, "600 K": 24.8, "1000 K": 24.9}, "isochoric_specific_heat_at_298_K_J_per_g_K": 0.223, "mean_on_site_force_constant_N_per_m": {"Ba": 70, "Th": 162, "Se": 90}, "rms_displacement_along_one_axis_at_298_K_Å": {"Ba": 0.11, "Th": 0.085, "Se": 0.113}, "rms_displacement_along_one_axis_at_0_K_Å": {"Ba": 0.041, "Th": 0.03, "Se": 0.046}, "rms_displacement_by_axis_at_298_K_Å": {"Ba": {"a": 0.113, "b": 0.104, "c": 0.113}, "Th": {"a": 0.083, "b": 0.086, "c": 0.086}, "Se": {"a": 0.111, "b": 0.112, "c": 0.115}}}, "structure": {"cell": {"a": 5.825, "b": 12.484, "c": 9.534}, "sites": [["Ba", "2a", 0, 0, 0], ["Ba", "4d", 0, 0.2605, 0.2917], ["Th", "2b", 0, 0.5, 0.9072], ["Se", "2a", 0, 0, 0.3493], ["Se", "4c", 0.2955, 0, 0.699], ["Se", "4d", 0, 0.2664, 0.9479], ["Se", "4d", 0, 0.4046, 0.6113]], "relaxed_in": "r²SCAN+rVV10", "starting_structure": "a calculated one from the Materials Project"}, "ground_state": {"method": "r²SCAN+rVV10", "program": "dft", "energy_above_hull_meV_per_atom": 0, "magnetic_order": "none"}, "notes_on_the_results": {"notes": ["The zone's boundary is listed only where a wave doubles the cell. The softest mode there has 55% of its kinetic energy on Se and 45% on Ba, and moves the atoms mostly along a. Se moves furthest."]}, "run_times": {"this_property": ["r²SCAN+rVV10 single point, 92 runs: from 6 s (11 atoms, 64 k-points) to 29 s (22 atoms, 32 k-points) on 16 vCPUs (AMD EPYC), summing to 32 min.", "r²SCAN DFPT permittivity and Born charges with their ground state (11 atoms, 72 k-points, further k-points of its own for the field's response): 35 s on 16 vCPUs (AMD EPYC).", "phonopy, phonon spectrum and thermal properties from given force constants (11 atoms): 5 s on 4 vCPUs (Intel Xeon).", "phonopy, phonon density of states from given force constants (11 atoms): 2 s on 4 vCPUs (Intel Xeon).", "phonopy, phonon dispersion from given force constants (11 atoms): 1 s on 4 vCPUs (Intel Xeon).", "Together these used 8.6 vCPU-hours."]}}